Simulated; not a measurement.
{"formula": "MnThBr6", "space_group": "P-31m", "property": "magnetic ground state among collinear orders", "method": {"name": "r²SCAN+U+rVV10 (U = 1.7 eV on Mn)", "program": "dft", "known_error": "On oxides and halides with a U in our tests, it told rightly whether a magnet has a net moment or is an antiferromagnet in 158 of 184, missed measured ordered moments by 0.3 μB on average, and gave an order to 10 of 11 that really have none. Its competing phases and elements may have used any of our builds. Put on one zero, their energies agreed within 0.13 meV per atom in nine of ten, but about one magnetic run in fifty ended in another state."}, "notes": ["The moments are spins alone, and a site's is that within a sphere whose radius is about 0.4 of its atom's shortest bond.", "The values with spin–orbit coupling rest on a further run, with no atom moved and the spins started along c. All the others leave it out.", "In our tests on five chlorides and bromides, the gap in r²SCAN with a U was up to 1.5 eV too narrow."], "caution": "Some of these results are doubtful; see the notes after them.", "structure": {"cell": {"a": 6.706, "c": 6.976}, "sites": [["Mn", "1a", 0, 0, 0], ["Th", "1b", 0, 0, 0.5], ["Br", "6k", 0.3228, 0, 0.2347]], "relaxed_in": "r²SCAN+U+rVV10 (U = 1.7 eV on Mn)", "starting_structure": "a calculated one from the Alexandria database"}, "values": {"magnetic_order": "antiferromagnetic", "kind_of_order_is_decided_in_this_method": true, "net_moment_μB_per_formula_unit": 0.0, "site_moments_μB": {"Mn": [4.56, -4.56]}, "with_spin_orbit": {"sizes_of_spin_moments_μB": {"Mn": 4.55}}, "without_it_on_the_same_k_points": {"sizes_of_spin_moments_μB": {"Mn": 4.56}}, "list_of_orders": [{"order": "the ground state's order (spins opposed in 2/3 of the Mn–Mn pairs at 6.71 Å and all at 6.98 Å)", "energy_meV_per_magnetic_atom": -0.8}, {"order": "spins opposed in none of the Mn–Mn pairs at 6.71 Å and all at 6.98 Å", "energy_meV_per_magnetic_atom": -0.7}, {"order": "spins opposed in 2/3 of the Mn–Mn pairs at 6.71 Å and none at 6.98 Å", "energy_meV_per_magnetic_atom": -0.4}, {"order": "parallel spins", "energy_meV_per_magnetic_atom": 0}]}, "ground_state": {"method": "r²SCAN+U+rVV10", "program": "dft", "energy_above_hull_meV_per_atom": 91}, "notes_on_the_results": {"notes": ["By their coarse meshes of k-points, the list's energies can be several meV off.", "The lowest orders that were compared lie within 1 meV per magnetic atom of each other, so in this method the crystal would order only below about 10 K, if at all, unless other pairs of spins couple more strongly.", "The crystal's relaxation began in space group C2/m with 8 atoms in the primitive cell, and ended within 0.03 Å of the higher symmetry of space group P-31m.", "Spins are opposed in 2/3 of the Mn–Mn pairs at 6.71 Å and in all at 6.98 Å. The spins form alternating (1 −1 1) layers, 4.5 Å apart. With its spins parallel, the net moment is 5.00 μB per formula unit, which counts the spin outside the spheres too.", "This is the lowest state found from eight collinear starts. The list's distances and energies, per Mn, are from rougher runs with fewer k-points, on the structure relaxed from parallel spins. With the two compared states relaxed and with the full k-points, this state lies 0.8 meV per Mn below parallel spins."]}}